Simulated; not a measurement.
{"formula": "Gd4ZrO4Se4", "space_group": "C2/m", "property": "refractive index and optical absorption", "method": {"name": "r²SCAN by independent particles, moved to HSE06's gap, without excitons, local fields, phonons or spin–orbit coupling", "program": "dft", "known_error": "We have no test on magnets, and in our tests on 54 other crystals with direct gaps over 1.2 eV, it missed the refractive index measured below the gap by 3% on average."}, "notes": ["In a magnet one shift for all transitions is crude, and those within an ion's own shell, which colour many such crystals, are missing. r²SCAN misplaces the f levels of Gd, so the transitions from or to them are unreliable.", "The onsets share the error of HSE06's gap. In our tests on 150 semiconductors to which it gave 1 to 4 eV, HSE06 missed the measured gap by 0.3 eV on average, and was up to about 1 eV too narrow in ionic ones.", "The remaining notes are on the crystal's structure and ground state.", "The gap in r²SCAN is typically 20 to 30% too narrow, by our tests.", "r²SCAN can choose the wrong magnetic order, or give one to a crystal that really has none."], "caution": "The crystal's structure or ground state is in some doubt; see the notes after the results.", "values": {"refractive_index_at_long_wavelengths": 2.52, "electronic_permittivity": 6.37, "refractive_index_at_589_nm": 2.84, "refractive_index_at_589_nm_by_polarisation": {"at 3° from c": 2.47, "nearly perpendicular to the bc plane": 2.84, "along b": 3.18}, "birefringence_at_long_wavelengths": 0.361, "birefringence_at_589_nm": 0.716, "abbe_number": null, "onset_of_direct_absorption_at_1_per_μm_eV": 1.9, "onset_above_band_gap_eV": 0.1, "onset_of_direct_absorption_at_10_per_μm_eV": 2.17, "direct_absorption_at_589_nm_per_μm": 7.0, "efficiency_of_an_ideal_solar_cell_0.5_μm_thick_by_direct_absorption_percent": 23.5}, "structure": {"cell": {"a": 15.833, "b": 3.799, "c": 9.91, "beta": 117.1}, "sites": [["Gd", "4i", 0.2249, 0, 0.3317], ["Gd", "4i", 0.4735, 0, 0.6639], ["Zr", "2a", 0, 0, 0], ["O", "4i", 0.0542, 0, 0.2315], ["O", "4i", 0.3161, 0, 0.5881], ["Se", "4i", 0.1155, 0, 0.6294], ["Se", "4i", 0.3727, 0, 0.982]], "relaxed_in": "r²SCAN", "starting_structure": "a calculated one from the Open Quantum Materials Database"}, "ground_state": {"method": "r²SCAN", "program": "dft", "energy_above_hull_meV_per_atom": 19, "magnetic_order": "antiferromagnetic", "kind_of_order_is_decided_in_this_method": false}, "notes_on_the_results": {"notes": ["Every transition is moved up by 0.48 eV, which makes the least direct gap 1.86 eV, as in HSE06. The band gap in HSE06 is 1.80 eV, and without phonons nothing is absorbed between the two.", "The transition across r²SCAN's least direct gap is weak: its Kane energy 2|p|²/m is 0.57 eV, as a mean over polarisations. The first transition at that point whose mean Kane energy is 1 eV or more lies 0.07 eV higher.", "Some polarisation reaches 1 per μm at 1.87 eV, and at 3.06 eV all of them do, a spread of 1.19 eV. The first polarisation lies nearly perpendicular to the bc plane and the last at 3° from c, 83° apart.", "Up to 9 eV, the mean ε₂, smoothed by 0.1 eV, has peaks of 2.9 at 2.2 eV and 8.0 at 6.0 eV.", "Light of 589 nm lies above the direct gap, so the index there is the real part of a complex one, which we haven't tested and which can change fast with the wavelength. The mean index doesn't rise from 656 nm to 486, where it is 2.94 and 2.46, so it has no Abbe number.", "Sunlight (AM1.5G) offers 19.5 mA/cm² above the band gap of 1.80 eV, of which a film 500 nm thick on a mirror, with no reflection at its front, absorbs 17.0 by direct transitions. With only the radiative loss of a perfect absorber with that gap, a film's efficiency would be 23.5%.", "The remaining notes are on the crystal's structure and ground state.", "The magnetic order is undecided, since the lowest states are too close to rank with confidence."]}, "run_times": {"this_property": ["HSE06 single point with band energies (26 atoms, 18 k-points, bands at 8 k-points, spin-polarised): 2.7 min on 32 vCPUs (Intel Xeon).", "PBEsol+U single point (26 atoms, 8 k-points, spin-polarised): 21 s on 4 vCPUs (Intel Xeon).", "HSE06 single point (26 atoms, 18 k-points, spin-polarised): 93 s on 32 vCPUs (Intel Xeon).", "r²SCAN single point with independent-particle optics (26 atoms, 72 k-points, 380 bands, k·p interpolation between the k-points, spin-polarised): 8.1 min on 16 vCPUs (Intel Xeon).", "r²SCAN single point with independent-particle optics (26 atoms, 72 k-points, 1 k-point for the optics, 143 empty bands, spin-polarised): 2.1 min on 16 vCPUs (Intel Xeon).", "Together these used 5.0 vCPU-hours."]}}